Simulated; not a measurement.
{"formula": "AcScF6", "space_group": "R-3", "property": "point defect", "of": {"defect": "Zr on Sc's site"}, "method": {"name": "r²SCAN supercell at one k-point, searched from several starting structures in PBEsol, corrected for its size, and set against HSE06's band edges", "program": "VASP 6.6.1, with our DFT code for the band edges and the permittivity, and pydefect 0.10.1 for the correction", "known_error": "Twenty donors' levels were 0.15 eV from measured ones on average, but the seven deeper than 0.1 eV were 0.4 off and the worst 1.4; formation energies were 0.5 eV off for Schottky and Frenkel pairs, nearly all in halides, and a like calculation of neutral oxygen vacancies was 0.8 eV off."}, "notes": ["Charges from +1 to −3 were calculated, in a supercell of 48 atoms whose images lie 10.6 Å apart. There, at one mean-value k-point, away from Γ, VASP relaxed 17 defect structures with PBEsol, and then, with r²SCAN, the best at each charge that the defect held. A relaxation stops, often at its first step in the second functional, once it is predicted to gain under 4 meV more in the first or 8 meV in the second, and that gain is counted. One that runs out of steps may have up to 50 meV left. The size correction (after Kumagai and Oba) uses a static permittivity of 6.7 to 7.2 by axis.", "The band edges are HSE06's, by our DFT code, 9.0 eV apart. Aligned by the mean electrostatic potential, HSE06's valence-band top lies 1.04 eV below r²SCAN's, and its conduction-band bottom 0.19 eV above r²SCAN's, whose gap is 7.80 eV with the supercell's settings. These values leave out spin–orbit coupling, which narrows the ground state's gap by 0.09 eV. Unless it is said below, a deep level stays put while those edges move, so its depth changes by that edge's shift.", "Only the nearest neighbours are listed, so longer bonds may be left out.", "The remaining notes are on the crystal's structure and ground state.", "The gap of a halide in r²SCAN is typically 25 to 35% too narrow, by our tests."], "caution": "Some of these results are doubtful; see the notes after them.", "values": {"stable_charges": null, "transition_levels": null, "formation_energy_with_fermi_level_at_valence_band_top_eV": null, "formation_energy_with_fermi_level_in_mid_gap_eV": null}, "structure": {"cell": {"a": 6.074, "c": 15.434}, "sites": [["Sc", "3a", 0, 0, 0], ["Ac", "3b", 0, 0, 0.5], ["F", "18f", 0.0327, 0.4415, 0.7424]], "relaxed_in": "r²SCAN", "starting_structure": "a calculated one from the Alexandria database"}, "ground_state": {"method": "r²SCAN", "program": "our DFT code", "energy_above_hull_meV_per_atom": 115, "magnetic_order": "none"}, "notes_on_the_results": {"notes": ["The defect's levels aren't settled, since at a charge of −2 and −3 the whole cell rearranged. Started from the same rearrangement, the perfect supercell gains nothing that matters in PBEsol, so the rearrangement is the defect's own, and reaches too far for this cell.", "The study goes on without counting those runs of the defect, so none of the numbers below is settled. That leaves no calculated state at a charge of −2 and −3, though one there may be stable. It may lie far lower, so any formation energy below may be far too high, and any charge beyond those that were calculated is a guess. As the Fermi level rises through the gap, the defect's charge goes from +1 to 0, then −1. (+1/0) lies 7.74 eV above the valence-band top and 1.30 eV below the conduction-band bottom. (0/−1) lies 8.39 eV above the valence-band top and 0.65 eV below the conduction-band bottom. A missing state could only deepen the donor level.", "At a charge of +1, it has 6 F at 2.01 Å, where Sc had 6 F at 2.02 Å. At a charge of 0, with one unpaired electron and 86% of the atoms' spin on one Zr, it has 6 F at 2.08 to 2.13 Å, where Sc had 6 F at 2.02 Å, and one F atom has moved 0.8 Å off its site. At a charge of −1, it has 6 F at 2.06 to 2.19 Å, where Sc had 6 F at 2.02 Å, and one F atom has moved 1.3 Å off its site.", "Formation energy, not settled: −2.43 eV with the Fermi level in mid-gap (−6.95 eV at the valence-band top and 0.14 eV at the conduction-band bottom), under the conditions of growth that favour the defect most, with chemical potentials, counted from the elements at 0 K, of 0.00 eV for Zr and −1.83 eV for Sc, in equilibrium with elemental Zr, solid ScF₃ from the Materials Project and solid ScZr₃F₁₅ (structure by analogy). Where the energy is below zero, the defect would form until it had moved the Fermi level. These energies put the crystal 115 meV per atom above its competing phases of other formulas, so it is taken as level with them, which narrows the chemical potentials' range or fixes them.", "At a charge of 0 the defect can capture a hole from the valence-band top, which frees 7.74 eV. Its luminescence isn't settled, since its levels aren't, so these numbers are only for information. The atoms then move, by 9.5 amu^½ Å in mass-weighted distance, and give 2.21 eV to phonons, so the emission peaks at 5.53 eV. Of that relaxation, 0.74 eV is the correction for the cell's size, mostly for the ions' polarisation beyond it. The motion and its forces are only those within the cell. By the forces that set off that motion, the phonons' mean energy is 44 meV, and so the Huang–Rhys factor is 50. That makes the band 0.74 eV wide at half its height in the cold, and 0.88 eV at 300 K. The two states' parabolas cross 3.5 eV up, which is the classical barrier to capture without light. Any error in HSE06's gap passes into these energies.", "At a charge of −2 and −3 at least one starting structure didn't settle, or rearranged the whole cell, and is left out. Where Zr has a partly filled d or f shell, its levels are less sure, since r²SCAN misplaces such a shell.", "These further numbers aren't settled. States at a charge of −2 and −3 aren't counted, since the whole cell rearranged. If they are counted, then by r²SCAN's own states, at +1, 0, −1, −2 and −3, (0/−2) lies 0.68 eV below the conduction-band bottom, and (−2/−3) lies 0.32 eV below the conduction-band bottom."]}, "run_times": {"this_property": ["Our DFT code, r²SCAN single point (8 atoms, 4×4×4 k-mesh): 4 s on 4 vCPUs (AMD EPYC).", "Our DFT code, HSE06 single point with band energies (8 atoms, 3×3×3 k-mesh, bands at 4 k-points): 77 s on 16 vCPUs (Intel Xeon).", "Our DFT code, r²SCAN single point with band energies (8 atoms, 5×5×5 k-mesh, bands at 4 k-points): 10 s on 4 vCPUs (AMD EPYC).", "Our DFT code, r²SCAN DFPT Γ-point phonons, permittivity and Born charges with their ground state (8 atoms, 4×4×4 k-mesh): 92 s on 16 vCPUs (Intel Xeon).", "pydefect, finite-size charge corrections, 19 runs: 2 to 4 s each on 4 vCPUs, summing to 42 s.", "Its runs, timed or not, include those on the perfect crystal, and any on an element, but not those behind its hull of competing phases."]}}